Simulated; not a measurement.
{"material": "amorphous P₀.₅Sc₀.₅O₁.₇₁N₀.₁₉ on 4H-SiC", "family": "amorphous insulators on GaN and silicon carbide", "design": {"channel": "4H-SiC", "host": "P", "guest": "Sc", "share": 0.5, "nitrogen": 0.1}, "what": "one periodic stack of amorphous P₀.₅Sc₀.₅O₁.₇₁N₀.₁₉ and 4H-SiC(0001), with two interfaces", "formula": "Sc18C120H24N8O72P18Si120", "method": "Quenched from the melt with the learned potential PET-MAD, and partly relaxed in r²SCAN with the channel's inner planes held. The barriers use this stack's line-up, HSE06 edges for the channel, and dielectric-dependent PBE0 edges for the vibrating glass. The channel is two mirrored halves, whose backs are capped with hydrogen and face each other across a gap.", "check_against_measurements": {"summary": "Barriers for holes were compared with 18 photoemission values from three groups, mostly of simple oxides on GaN. A change of insulator within one group's values was 0.63 eV off, against 1.03 eV for predicting no change, but among the metal oxides alone it was hardly better than predicting no change. Barriers for electrons failed the same check (1.6 eV off, no better than no change), and oxynitrides, the interface's own dipole and the other properties are unchecked.", "properties": {"barrier for holes": {"bar": "missed, with an error in a change of 0.63 eV, where 0.5 was allowed and predicting no change gives 1.03", "least_change_taken_as_resolved": "0.65 eV"}}, "failed": {"barrier for electrons": "an error in a change of 1.63 eV, against a bar of 0.50 and 1.60 for predicting no change"}}, "known_limit": "Against 12 measured cases on GaN and SiC, ten of this method's conduction edges were within about 0.8 eV, as often high as low. MgO's was about 3 eV too low, and that of an oxide of Al and Ti 1.5 eV too high. So a change in the barrier for electrons between insulators was no better than predicting none.", "caveats": ["By our own rule, a cell is partly crystallised if its cations' strongest Bragg peak is over half a perfect crystal's. Glassy ones have 0.15 to 0.4 of it, and some lie between.", "The hybrid's gaps of these glasses can miss those of real films by about 2 eV either way. Silica's is 9.9 eV against a measured 8.9 (Afanas'ev and Stesmans, 2000), and MgO's barriers on GaN are 2.3 eV for holes and 0.1 for electrons, against a measured 1.2 and 2.8 (Supardan and colleagues, 2019)."], "quench_ps": 14.1, "partly_crystallised": false, "strongest_bragg_peak_of_the_cations": 0.24, "barriers_ev": {"electrons": 2.418, "holes": 1.652}, "r2scan_gap_at_one_k_point_ev": 2.176, "largest_force_left_ev_angstrom": 0.082, "structure_from_learned_potential": {"lattice_angstrom": [[9.228, 5.328, 0.0], [-9.228, 5.328, 0.0], [0.0, 0.0, 46.141]], "sites_fractional": [["Si", 0.9994, 0.5026, 0.5931], ["Si", 0.1695, 0.8306, 0.595], ["Si", 0.0052, 0.0043, 0.5942], ["Si", 0.167, 0.3348, 0.5945], ["Si", 0.3357, 0.665, 0.5958], ["Si", 0.3352, 0.1656, 0.596], ["Si", 0.5092, 0.5062, 0.5915], ["Si", 0.6714, 0.8403, 0.5956], ["Si", 0.5003, 0.998, 0.596], ["Si", 0.6663, 0.3407, 0.5936], ["Si", 0.8393, 0.6731, 0.5916], ["Si", 0.8357, 0.1716, 0.5933], ["C", 0.17, 0.6657, 0.5806], ["C", 0.3353, 0.9991, 0.5816], ["C", 0.1705, 0.1702, 0.5812], ["C", 0.3371, 0.5006, 0.5813], ["C", 0.5011, 0.833, 0.5814], ["C", 0.4999, 0.3347, 0.5801], ["C", 0.6715, 0.6741, 0.5798], ["C", 0.8374, 0.0044, 0.5808], ["C", 0.6655, 0.1697, 0.582], ["C", 0.8335, 0.5017, 0.5793], ["C", 0.0074, 0.8393, 0.5801], ["C", 0.0022, 0.3364, 0.5801], ["Si", 0.1678, 0.6669, 0.5396], ["Si", 0.3335, 0.9995, 0.5402], ["Si", 0.1673, 0.1671, 0.5398], ["Si", 0.3337, 0.5002, 0.5396], ["Si", 0.4997, 0.8331, 0.5401], ["Si", 0.4996, 0.333, 0.5392], ["Si", 0.6673, 0.6685, 0.539], ["Si", 0.8341, 0.0005, 0.5396], ["Si", 0.6658, 0.167, 0.5399], ["Si", 0.8331, 0.4997, 0.5388], ["Si", 0.002, 0.835, 0.5393], ["Si", 0.0004, 0.3337, 0.5392], ["C", 0.1667, 0.5, 0.5258], ["C", 0.3333, 0.8333, 0.5258], ["C", 0.1667, 1.0, 0.5258], ["C", 0.3333, 0.3333, 0.5258], ["C", 0.5, 0.6667, 0.5258], ["C", 0.5, 0.1667, 0.5258], ["C", 0.6667, 0.5, 0.5258], ["C", 0.8333, 0.8333, 0.5258], ["C", 0.6667, 1.0, 0.5258], ["C", 0.8333, 0.3333, 0.5258], ["C", 0.0, 0.6667, 0.5258], ["C", 0.0, 0.1667, 0.5258], ["Si", 0.1667, 0.5, 0.4848], ["Si", 0.3333, 0.8333, 0.4848], ["Si", 0.1667, 1.0, 0.4848], ["Si", 0.3333, 0.3333, 0.4848], ["Si", 0.5, 0.6667, 0.4848], ["Si", 0.5, 0.1667, 0.4848], ["Si", 0.6667, 0.5, 0.4848], ["Si", 0.8333, 0.8333, 0.4848], ["Si", 0.6667, 1.0, 0.4848], ["Si", 0.8333, 0.3333, 0.4848], ["Si", 0.0, 0.6667, 0.4848], ["Si", 0.0, 0.1667, 0.4848], ["C", 0.1667, 0.6667, 0.4711], ["C", 0.3333, 0.0, 0.4711], ["C", 0.1667, 0.1667, 0.4711], ["C", 0.3333, 0.5, 0.4711], ["C", 0.5, 0.8333, 0.4711], ["C", 0.5, 0.3333, 0.4711], ["C", 0.6667, 0.6667, 0.4711], ["C", 0.8333, 0.0, 0.4711], ["C", 0.6667, 0.1667, 0.4711], ["C", 0.8333, 0.5, 0.4711], ["C", 0.0, 0.8333, 0.4711], ["C", 0.0, 0.3333, 0.4711], ["Si", 0.1667, 0.6667, 0.4302], ["Si", 0.3333, 0.0, 0.4302], ["Si", 0.1667, 0.1667, 0.4302], ["Si", 0.3333, 0.5, 0.4302], ["Si", 0.5, 0.8333, 0.4302], ["Si", 0.5, 0.3333, 0.4302], ["Si", 0.6667, 0.6667, 0.4302], ["Si", 0.8333, 0.0, 0.4302], ["Si", 0.6667, 0.1667, 0.4302], ["Si", 0.8333, 0.5, 0.4302], ["Si", 0.0, 0.8333, 0.4302], ["Si", 0.0, 0.3333, 0.4302], ["C", 1.0, 0.5, 0.4167], ["C", 0.1667, 0.8333, 0.4167], ["C", 0.0, 0.0, 0.4167], ["C", 0.1667, 0.3333, 0.4167], ["C", 0.3333, 0.6667, 0.4167], ["C", 0.3333, 0.1667, 0.4167], ["C", 0.5, 0.5, 0.4167], ["C", 0.6667, 0.8333, 0.4167], ["C", 0.5, 1.0, 0.4167], ["C", 0.6667, 0.3333, 0.4167], ["C", 0.8333, 0.6667, 0.4167], ["C", 0.8333, 0.1667, 0.4167], ["Si", 1.0, 0.5, 0.3756], ["Si", 0.1667, 0.8333, 0.3756], ["Si", 0.0, 0.0, 0.3756], ["Si", 0.1667, 0.3333, 0.3756], ["Si", 0.3333, 0.6667, 0.3756], ["Si", 0.3333, 0.1667, 0.3756], ["Si", 0.5, 0.5, 0.3756], ["Si", 0.6667, 0.8333, 0.3756], ["Si", 0.5, 1.0, 0.3756], ["Si", 0.6667, 0.3333, 0.3756], ["Si", 0.8333, 0.6667, 0.3756], ["Si", 0.8333, 0.1667, 0.3756], ["C", 0.1667, 0.6667, 0.362], ["C", 0.3333, 0.0, 0.362], ["C", 0.1667, 0.1667, 0.362], ["C", 0.3333, 0.5, 0.362], ["C", 0.5, 0.8333, 0.362], ["C", 0.5, 0.3333, 0.362], ["C", 0.6667, 0.6667, 0.362], ["C", 0.8333, 0.0, 0.362], ["C", 0.6667, 0.1667, 0.362], ["C", 0.8333, 0.5, 0.362], ["C", 0.0, 0.8333, 0.362], ["C", 0.0, 0.3333, 0.362], ["H", 0.1667, 0.6667, 0.3388], ["H", 0.3333, 0.0, 0.3388], ["H", 0.1667, 0.1667, 0.3388], ["H", 0.3333, 0.5, 0.3388], ["H", 0.5, 0.8333, 0.3388], ["H", 0.5, 0.3333, 0.3388], ["H", 0.6667, 0.6667, 0.3388], ["H", 0.8333, 0.0, 0.3388], ["H", 0.6667, 0.1667, 0.3388], ["H", 0.8333, 0.5, 0.3388], ["H", 0.0, 0.8333, 0.3388], ["H", 0.0, 0.3333, 0.3388], ["Si", 0.0025, 0.4976, 0.0007], ["Si", 0.1601, 0.8312, 0.9981], ["Si", 0.0005, 0.0025, 0.0006], ["Si", 0.1626, 0.3325, 0.0021], ["Si", 0.3361, 0.671, 0.9983], ["Si", 0.3276, 0.1705, 0.0007], ["Si", 0.5028, 0.5034, 0.0007], ["Si", 0.6624, 0.835, 0.9993], ["Si", 0.4974, 0.9985, 0.9982], ["Si", 0.6663, 0.3384, 1.0], ["Si", 0.831, 0.6683, 0.002], ["Si", 0.8314, 0.167, 0.0023], ["C", 0.1659, 0.6669, 0.0124], ["C", 0.3291, 0.0011, 0.0115], ["C", 0.1641, 0.1682, 0.0154], ["C", 0.3334, 0.5004, 0.0123], ["C", 0.4982, 0.8353, 0.0143], ["C", 0.4989, 0.3342, 0.0133], ["C", 0.6657, 0.6682, 0.0143], ["C", 0.8323, 0.0006, 0.0135], ["C", 0.6641, 0.1697, 0.0125], ["C", 0.8352, 0.5015, 0.013], ["C", 0.9967, 0.8337, 0.0137], ["C", 0.9987, 0.3336, 0.0155], ["Si", 0.167, 0.6672, 0.054], ["Si", 0.3324, 0.9996, 0.0536], ["Si", 0.1661, 0.1667, 0.0555], ["Si", 0.3339, 0.5006, 0.0543], ["Si", 0.4994, 0.8337, 0.0544], ["Si", 0.4997, 0.3331, 0.0547], ["Si", 0.6663, 0.6673, 0.055], ["Si", 0.8329, 0.9998, 0.0546], ["Si", 0.6656, 0.1669, 0.0543], ["Si", 0.834, 0.5002, 0.0547], ["Si", 0.9994, 0.8334, 0.0547], ["Si", 0.0001, 0.3335, 0.0557], ["C", 0.1667, 0.5, 0.0681], ["C", 0.3333, 0.8333, 0.0681], ["C", 0.1667, 1.0, 0.0681], ["C", 0.3333, 0.3333, 0.0681], ["C", 0.5, 0.6667, 0.0681], ["C", 0.5, 0.1667, 0.0681], ["C", 0.6667, 0.5, 0.0681], ["C", 0.8333, 0.8333, 0.0681], ["C", 0.6667, 1.0, 0.0681], ["C", 0.8333, 0.3333, 0.0681], ["C", 0.0, 0.6667, 0.0681], ["C", 0.0, 0.1667, 0.0681], ["Si", 0.1667, 0.5, 0.1091], ["Si", 0.3333, 0.8333, 0.1091], ["Si", 0.1667, 1.0, 0.1091], ["Si", 0.3333, 0.3333, 0.1091], ["Si", 0.5, 0.6667, 0.1091], ["Si", 0.5, 0.1667, 0.1091], ["Si", 0.6667, 0.5, 0.1091], ["Si", 0.8333, 0.8333, 0.1091], ["Si", 0.6667, 1.0, 0.1091], ["Si", 0.8333, 0.3333, 0.1091], ["Si", 0.0, 0.6667, 0.1091], ["Si", 0.0, 0.1667, 0.1091], ["C", 0.1667, 0.6667, 0.1228], ["C", 0.3333, 0.0, 0.1228], ["C", 0.1667, 0.1667, 0.1228], ["C", 0.3333, 0.5, 0.1228], ["C", 0.5, 0.8333, 0.1228], ["C", 0.5, 0.3333, 0.1228], ["C", 0.6667, 0.6667, 0.1228], ["C", 0.8333, 0.0, 0.1228], ["C", 0.6667, 0.1667, 0.1228], ["C", 0.8333, 0.5, 0.1228], ["C", 0.0, 0.8333, 0.1228], ["C", 0.0, 0.3333, 0.1228], ["Si", 0.1667, 0.6667, 0.1637], ["Si", 0.3333, 0.0, 0.1637], ["Si", 0.1667, 0.1667, 0.1637], ["Si", 0.3333, 0.5, 0.1637], ["Si", 0.5, 0.8333, 0.1637], ["Si", 0.5, 0.3333, 0.1637], ["Si", 0.6667, 0.6667, 0.1637], ["Si", 0.8333, 0.0, 0.1637], ["Si", 0.6667, 0.1667, 0.1637], ["Si", 0.8333, 0.5, 0.1637], ["Si", 0.0, 0.8333, 0.1637], ["Si", 0.0, 0.3333, 0.1637], ["C", 1.0, 0.5, 0.1772], ["C", 0.1667, 0.8333, 0.1772], ["C", 0.0, 0.0, 0.1772], ["C", 0.1667, 0.3333, 0.1772], ["C", 0.3333, 0.6667, 0.1772], ["C", 0.3333, 0.1667, 0.1772], ["C", 0.5, 0.5, 0.1772], ["C", 0.6667, 0.8333, 0.1772], ["C", 0.5, 1.0, 0.1772], ["C", 0.6667, 0.3333, 0.1772], ["C", 0.8333, 0.6667, 0.1772], ["C", 0.8333, 0.1667, 0.1772], ["Si", 1.0, 0.5, 0.2183], ["Si", 0.1667, 0.8333, 0.2183], ["Si", 0.0, 0.0, 0.2183], ["Si", 0.1667, 0.3333, 0.2183], ["Si", 0.3333, 0.6667, 0.2183], ["Si", 0.3333, 0.1667, 0.2183], ["Si", 0.5, 0.5, 0.2183], ["Si", 0.6667, 0.8333, 0.2183], ["Si", 0.5, 1.0, 0.2183], ["Si", 0.6667, 0.3333, 0.2183], ["Si", 0.8333, 0.6667, 0.2183], ["Si", 0.8333, 0.1667, 0.2183], ["C", 0.1667, 0.6667, 0.2319], ["C", 0.3333, 0.0, 0.2319], ["C", 0.1667, 0.1667, 0.2319], ["C", 0.3333, 0.5, 0.2319], ["C", 0.5, 0.8333, 0.2319], ["C", 0.5, 0.3333, 0.2319], ["C", 0.6667, 0.6667, 0.2319], ["C", 0.8333, 0.0, 0.2319], ["C", 0.6667, 0.1667, 0.2319], ["C", 0.8333, 0.5, 0.2319], ["C", 0.0, 0.8333, 0.2319], ["C", 0.0, 0.3333, 0.2319], ["H", 0.1667, 0.6667, 0.2551], ["H", 0.3333, 0.0, 0.2551], ["H", 0.1667, 0.1667, 0.2551], ["H", 0.3333, 0.5, 0.2551], ["H", 0.5, 0.8333, 0.2551], ["H", 0.5, 0.3333, 0.2551], ["H", 0.6667, 0.6667, 0.2551], ["H", 0.8333, 0.0, 0.2551], ["H", 0.6667, 0.1667, 0.2551], ["H", 0.8333, 0.5, 0.2551], ["H", 0.0, 0.8333, 0.2551], ["H", 0.0, 0.3333, 0.2551], ["O", 0.2031, 0.4095, 0.806], ["O", 0.1627, 0.4244, 0.6842], ["O", 0.5014, 0.4391, 0.7333], ["Sc", 0.3646, 0.1329, 0.674], ["P", 0.367, 0.8008, 0.8706], ["Sc", 0.4954, 0.8348, 0.9395], ["N", 0.2431, 0.6814, 0.7109], ["O", 0.0123, 0.5345, 0.6832], ["Sc", 0.681, 0.9956, 0.8293], ["O", 0.9856, 0.5017, 0.6285], ["O", 0.4064, 0.2361, 0.7696], ["O", 0.0577, 0.3161, 0.8665], ["P", 0.7055, 0.2401, 0.7022], ["P", 0.5585, 0.6242, 0.8144], ["N", 0.7719, 0.8893, 0.7632], ["O", 0.3439, 0.6743, 0.9639], ["O", 0.5926, 0.177, 0.678], ["Sc", 0.7714, 0.5684, 0.8667], ["O", 0.547, 0.8767, 0.6864], ["O", 0.5357, 0.5094, 0.9644], ["O", 0.3199, 0.647, 0.8613], ["O", 0.1722, 0.1785, 0.9191], ["O", 0.8484, 0.6779, 0.626], ["N", 0.0289, 0.0175, 0.9636], ["P", 0.6052, 0.4518, 0.6502], ["O", 0.1556, 0.1294, 0.6782], ["O", 0.6403, 0.8573, 0.9075], ["P", 0.985, 0.3144, 0.9516], ["P", 0.8282, 0.8442, 0.7359], ["P", 0.119, 0.5217, 0.7042], ["O", 0.6553, 0.3672, 0.6302], ["O", 0.0189, 0.0173, 0.63], ["O", 0.4802, 0.7461, 0.7349], ["O", 0.5339, 0.5201, 0.6289], ["N", 0.1295, 0.3049, 0.9637], ["O", 0.8477, 0.1886, 0.9664], ["Sc", 0.0501, 0.1344, 0.8817], ["Sc", 0.9797, 0.6846, 0.6549], ["P", 0.0153, 0.0088, 0.6639], ["N", 0.4892, 0.5025, 0.8376], ["O", 0.6736, 0.3782, 0.9636], ["O", 0.3061, 0.2014, 0.9653], ["Sc", 0.2577, 0.4466, 0.8454], ["O", 0.6696, 0.043, 0.7839], ["P", 0.1558, 0.1686, 0.9514], ["N", 0.1355, 0.9968, 0.8613], ["O", 0.651, 0.2745, 0.79], ["O", 0.25, 0.6288, 0.7657], ["O", 0.0021, 0.459, 0.9644], ["O", 0.256, 0.2551, 0.8611], ["N", 0.704, 0.7707, 0.71], ["O", 0.8396, 0.2374, 0.6888], ["O", 0.4584, 0.6151, 0.6873], ["Sc", 0.0359, 0.1826, 0.717], ["O", 0.6829, 0.8631, 0.6305], ["O", 0.7284, 0.446, 0.8282], ["O", 0.4721, 0.3715, 0.6698], ["Sc", 0.5148, 0.3542, 0.8058], ["O", 0.5009, 0.9169, 0.8551], ["O", 0.9685, 0.9796, 0.7254], ["O", 0.3707, 0.8206, 0.903], ["O", 0.5046, 0.9844, 0.6317], ["O", 0.8697, 0.05, 0.8089], ["Sc", 0.9945, 0.8353, 0.937], ["O", 0.8422, 0.4517, 0.8832], ["P", 0.3826, 0.282, 0.7387], ["Sc", 0.5239, 0.0965, 0.7595], ["Sc", 0.0852, 0.4159, 0.7761], ["P", 0.7722, 0.3415, 0.8132], ["O", 0.836, 0.1846, 0.6289], ["O", 0.2333, 0.2711, 0.7361], ["O", 0.2384, 0.8274, 0.8582], ["O", 0.9705, 0.7206, 0.8516], ["Sc", 0.3403, 0.4794, 0.6559], ["Sc", 0.3487, 0.8292, 0.6595], ["O", 0.9041, 0.0529, 0.6741], ["O", 0.5976, 0.5738, 0.7873], ["O", 0.3681, 0.8901, 0.7508], ["O", 0.078, 0.8069, 0.9008], ["P", 0.6704, 0.513, 0.9501], ["O", 0.3433, 0.164, 0.6304], ["O", 0.5024, 0.9951, 0.9636], ["O", 0.8516, 0.713, 0.7403], ["O", 0.0526, 0.4183, 0.73], ["O", 0.1279, 0.8168, 0.9638], ["O", 0.9822, 0.8588, 0.6727], ["O", 0.9619, 0.2939, 0.9198], ["O", 0.6557, 0.8316, 0.9651], ["P", 0.275, 0.1328, 0.8481], ["O", 0.6589, 0.136, 0.7285], ["O", 0.9103, 0.9392, 0.9078], ["O", 0.4002, 0.1744, 0.7196], ["O", 0.7292, 0.55, 0.6702], ["O", 0.1597, 0.3452, 0.6303], ["P", 0.1006, 0.8313, 0.8682], ["O", 0.8127, 0.6523, 0.9643], ["Sc", 0.985, 0.3518, 0.6538], ["P", 0.7678, 0.8825, 0.8896], ["P", 0.5521, 0.7549, 0.704], ["O", 0.6813, 0.5308, 0.9185], ["O", 0.7436, 0.7509, 0.8725], ["P", 0.8169, 0.0398, 0.7772], ["O", 0.9325, 0.1778, 0.7602], ["O", 0.7389, 0.3875, 0.7139], ["O", 0.5909, 0.7757, 0.8178], ["O", 0.2862, 0.9324, 0.6805], ["O", 0.166, 0.8054, 0.6303], ["O", 0.3361, 0.6487, 0.6319], ["O", 0.8155, 0.0233, 0.8697], ["P", 0.3262, 0.7364, 0.7414], ["Sc", 0.6963, 0.5542, 0.7156], ["N", 0.3999, 0.1576, 0.8293], ["Sc", 0.7004, 0.0193, 0.6563], ["Sc", 0.8726, 0.296, 0.8774], ["O", 0.756, 0.2272, 0.8365], ["O", 0.9226, 0.4161, 0.8005]]}, "structure_after_r2scan": {"lattice_angstrom": [[9.228, 5.328, 0.0], [-9.228, 5.328, 0.0], [0.0, 0.0, 46.141]], "sites_fractional": [["Si", 0.9974, 0.5001, 0.593], ["Si", 0.1671, 0.8279, 0.5948], ["Si", 0.0028, 0.0019, 0.594], ["Si", 0.1643, 0.3321, 0.5942], ["Si", 0.3339, 0.6625, 0.5955], ["Si", 0.3326, 0.1628, 0.5956], ["Si", 0.507, 0.5034, 0.5915], ["Si", 0.6697, 0.8376, 0.5951], ["Si", 0.4984, 0.9953, 0.5957], ["Si", 0.664, 0.3377, 0.5933], ["Si", 0.8371, 0.6702, 0.5917], ["Si", 0.8336, 0.169, 0.5931], ["C", 0.168, 0.6634, 0.5804], ["C", 0.3335, 0.9969, 0.5814], ["C", 0.1682, 0.1677, 0.581], ["C", 0.3353, 0.4982, 0.5812], ["C", 0.4995, 0.8308, 0.5811], ["C", 0.498, 0.3325, 0.58], ["C", 0.6696, 0.6714, 0.5798], ["C", 0.8359, 0.0025, 0.5805], ["C", 0.6638, 0.1676, 0.5818], ["C", 0.8316, 0.4993, 0.5793], ["C", 0.005, 0.837, 0.5801], ["C", 1.0, 0.3342, 0.5799], ["Si", 0.1675, 0.6663, 0.5396], ["Si", 0.3331, 0.9989, 0.5402], ["Si", 0.167, 0.1667, 0.5398], ["Si", 0.3335, 0.4997, 0.5396], ["Si", 0.4993, 0.8325, 0.5401], ["Si", 0.4993, 0.3326, 0.5392], ["Si", 0.6671, 0.6682, 0.5391], ["Si", 0.8339, 0.0003, 0.5396], ["Si", 0.6655, 0.1667, 0.5399], ["Si", 0.8328, 0.4993, 0.5389], ["Si", 0.0016, 0.8346, 0.5394], ["Si", 0.0001, 0.3333, 0.5392], ["C", 0.1667, 0.5, 0.5258], ["C", 0.3333, 0.8333, 0.5258], ["C", 0.1667, 1.0, 0.5258], ["C", 0.3333, 0.3333, 0.5258], ["C", 0.5, 0.6667, 0.5258], ["C", 0.5, 0.1667, 0.5258], ["C", 0.6667, 0.5, 0.5258], ["C", 0.8333, 0.8333, 0.5258], ["C", 0.6667, 1.0, 0.5258], ["C", 0.8333, 0.3333, 0.5258], ["C", 0.0, 0.6667, 0.5258], ["C", 0.0, 0.1667, 0.5258], ["Si", 0.1667, 0.5, 0.4848], ["Si", 0.3333, 0.8333, 0.4848], ["Si", 0.1667, 1.0, 0.4848], ["Si", 0.3333, 0.3333, 0.4848], ["Si", 0.5, 0.6667, 0.4848], ["Si", 0.5, 0.1667, 0.4848], ["Si", 0.6667, 0.5, 0.4848], ["Si", 0.8333, 0.8333, 0.4848], ["Si", 0.6667, 1.0, 0.4848], ["Si", 0.8333, 0.3333, 0.4848], ["Si", 0.0, 0.6667, 0.4848], ["Si", 0.0, 0.1667, 0.4848], ["C", 0.1667, 0.6667, 0.4711], ["C", 0.3333, 0.0, 0.4711], ["C", 0.1667, 0.1667, 0.4711], ["C", 0.3333, 0.5, 0.4711], ["C", 0.5, 0.8333, 0.4711], ["C", 0.5, 0.3333, 0.4711], ["C", 0.6667, 0.6667, 0.4711], ["C", 0.8333, 0.0, 0.4711], ["C", 0.6667, 0.1667, 0.4711], ["C", 0.8333, 0.5, 0.4711], ["C", 0.0, 0.8333, 0.4711], ["C", 0.0, 0.3333, 0.4711], ["Si", 0.1667, 0.6667, 0.4302], ["Si", 0.3333, 0.0, 0.4302], ["Si", 0.1667, 0.1667, 0.4302], ["Si", 0.3333, 0.5, 0.4302], ["Si", 0.5, 0.8333, 0.4302], ["Si", 0.5, 0.3333, 0.4302], ["Si", 0.6667, 0.6667, 0.4302], ["Si", 0.8333, 0.0, 0.4302], ["Si", 0.6667, 0.1667, 0.4302], ["Si", 0.8333, 0.5, 0.4302], ["Si", 0.0, 0.8333, 0.4302], ["Si", 0.0, 0.3333, 0.4302], ["C", 1.0, 0.5, 0.4167], ["C", 0.1667, 0.8333, 0.4167], ["C", 0.0, 0.0, 0.4167], ["C", 0.1667, 0.3333, 0.4167], ["C", 0.3333, 0.6667, 0.4167], ["C", 0.3333, 0.1667, 0.4167], ["C", 0.5, 0.5, 0.4167], ["C", 0.6667, 0.8333, 0.4167], ["C", 0.5, 1.0, 0.4167], ["C", 0.6667, 0.3333, 0.4167], ["C", 0.8333, 0.6667, 0.4167], ["C", 0.8333, 0.1667, 0.4167], ["Si", 1.0, 0.5, 0.3756], ["Si", 0.1667, 0.8333, 0.3756], ["Si", 0.0, 0.0, 0.3756], ["Si", 0.1667, 0.3333, 0.3756], ["Si", 0.3333, 0.6667, 0.3756], ["Si", 0.3333, 0.1667, 0.3756], ["Si", 0.5, 0.5, 0.3756], ["Si", 0.6667, 0.8333, 0.3756], ["Si", 0.5, 1.0, 0.3756], ["Si", 0.6667, 0.3333, 0.3756], ["Si", 0.8333, 0.6667, 0.3756], ["Si", 0.8333, 0.1667, 0.3756], ["C", 0.1667, 0.6667, 0.362], ["C", 0.3333, 0.0, 0.362], ["C", 0.1667, 0.1667, 0.362], ["C", 0.3333, 0.5, 0.362], ["C", 0.5, 0.8333, 0.362], ["C", 0.5, 0.3333, 0.362], ["C", 0.6667, 0.6667, 0.362], ["C", 0.8333, 0.0, 0.362], ["C", 0.6667, 0.1667, 0.362], ["C", 0.8333, 0.5, 0.362], ["C", 0.0, 0.8333, 0.362], ["C", 0.0, 0.3333, 0.362], ["H", 0.1667, 0.6667, 0.3388], ["H", 0.3333, 0.0, 0.3388], ["H", 0.1667, 0.1667, 0.3388], ["H", 0.3333, 0.5, 0.3388], ["H", 0.5, 0.8333, 0.3388], ["H", 0.5, 0.3333, 0.3388], ["H", 0.6667, 0.6667, 0.3388], ["H", 0.8333, 0.0, 0.3388], ["H", 0.6667, 0.1667, 0.3388], ["H", 0.8333, 0.5, 0.3388], ["H", 0.0, 0.8333, 0.3388], ["H", 0.0, 0.3333, 0.3388], ["Si", 0.0026, 0.4954, 0.0004], ["Si", 0.1608, 0.8289, 0.9979], ["Si", 0.0005, 0.0003, 0.0002], ["Si", 0.1632, 0.3306, 0.0018], ["Si", 0.336, 0.6688, 0.9981], ["Si", 0.3278, 0.1686, 0.0005], ["Si", 0.5032, 0.5016, 0.0003], ["Si", 0.663, 0.8333, 0.9991], ["Si", 0.4975, 0.9967, 0.9977], ["Si", 0.6662, 0.3357, 0.0], ["Si", 0.8311, 0.6658, 0.0018], ["Si", 0.8312, 0.165, 0.002], ["C", 0.1662, 0.6649, 0.0124], ["C", 0.3296, 0.9997, 0.0113], ["C", 0.1644, 0.1664, 0.0153], ["C", 0.3339, 0.4988, 0.0121], ["C", 0.4984, 0.8337, 0.0141], ["C", 0.4989, 0.3325, 0.0132], ["C", 0.666, 0.6666, 0.0141], ["C", 0.8326, 0.9992, 0.0133], ["C", 0.6641, 0.1676, 0.0123], ["C", 0.8355, 0.4995, 0.013], ["C", 0.9969, 0.8317, 0.0135], ["C", 0.9988, 0.3316, 0.0153], ["Si", 0.1669, 0.6667, 0.0539], ["Si", 0.3324, 0.9994, 0.0535], ["Si", 0.166, 0.1664, 0.0553], ["Si", 0.334, 0.5001, 0.0541], ["Si", 0.4995, 0.8334, 0.0542], ["Si", 0.4996, 0.3327, 0.0546], ["Si", 0.6663, 0.6671, 0.0548], ["Si", 0.833, 0.9995, 0.0544], ["Si", 0.6655, 0.1665, 0.0542], ["Si", 0.8342, 0.4999, 0.0546], ["Si", 0.9992, 0.833, 0.0545], ["Si", 0.0001, 0.3331, 0.0555], ["C", 0.1667, 0.5, 0.0681], ["C", 0.3333, 0.8333, 0.0681], ["C", 0.1667, 1.0, 0.0681], ["C", 0.3333, 0.3333, 0.0681], ["C", 0.5, 0.6667, 0.0681], ["C", 0.5, 0.1667, 0.0681], ["C", 0.6667, 0.5, 0.0681], ["C", 0.8333, 0.8333, 0.0681], ["C", 0.6667, 1.0, 0.0681], ["C", 0.8333, 0.3333, 0.0681], ["C", 0.0, 0.6667, 0.0681], ["C", 0.0, 0.1667, 0.0681], ["Si", 0.1667, 0.5, 0.1091], ["Si", 0.3333, 0.8333, 0.1091], ["Si", 0.1667, 1.0, 0.1091], ["Si", 0.3333, 0.3333, 0.1091], ["Si", 0.5, 0.6667, 0.1091], ["Si", 0.5, 0.1667, 0.1091], ["Si", 0.6667, 0.5, 0.1091], ["Si", 0.8333, 0.8333, 0.1091], ["Si", 0.6667, 1.0, 0.1091], ["Si", 0.8333, 0.3333, 0.1091], ["Si", 0.0, 0.6667, 0.1091], ["Si", 0.0, 0.1667, 0.1091], ["C", 0.1667, 0.6667, 0.1228], ["C", 0.3333, 0.0, 0.1228], ["C", 0.1667, 0.1667, 0.1228], ["C", 0.3333, 0.5, 0.1228], ["C", 0.5, 0.8333, 0.1228], ["C", 0.5, 0.3333, 0.1228], ["C", 0.6667, 0.6667, 0.1228], ["C", 0.8333, 0.0, 0.1228], ["C", 0.6667, 0.1667, 0.1228], ["C", 0.8333, 0.5, 0.1228], ["C", 0.0, 0.8333, 0.1228], ["C", 0.0, 0.3333, 0.1228], ["Si", 0.1667, 0.6667, 0.1637], ["Si", 0.3333, 0.0, 0.1637], ["Si", 0.1667, 0.1667, 0.1637], ["Si", 0.3333, 0.5, 0.1637], ["Si", 0.5, 0.8333, 0.1637], ["Si", 0.5, 0.3333, 0.1637], ["Si", 0.6667, 0.6667, 0.1637], ["Si", 0.8333, 0.0, 0.1637], ["Si", 0.6667, 0.1667, 0.1637], ["Si", 0.8333, 0.5, 0.1637], ["Si", 0.0, 0.8333, 0.1637], ["Si", 0.0, 0.3333, 0.1637], ["C", 1.0, 0.5, 0.1772], ["C", 0.1667, 0.8333, 0.1772], ["C", 0.0, 0.0, 0.1772], ["C", 0.1667, 0.3333, 0.1772], ["C", 0.3333, 0.6667, 0.1772], ["C", 0.3333, 0.1667, 0.1772], ["C", 0.5, 0.5, 0.1772], ["C", 0.6667, 0.8333, 0.1772], ["C", 0.5, 1.0, 0.1772], ["C", 0.6667, 0.3333, 0.1772], ["C", 0.8333, 0.6667, 0.1772], ["C", 0.8333, 0.1667, 0.1772], ["Si", 1.0, 0.5, 0.2183], ["Si", 0.1667, 0.8333, 0.2183], ["Si", 0.0, 0.0, 0.2183], ["Si", 0.1667, 0.3333, 0.2183], ["Si", 0.3333, 0.6667, 0.2183], ["Si", 0.3333, 0.1667, 0.2183], ["Si", 0.5, 0.5, 0.2183], ["Si", 0.6667, 0.8333, 0.2183], ["Si", 0.5, 1.0, 0.2183], ["Si", 0.6667, 0.3333, 0.2183], ["Si", 0.8333, 0.6667, 0.2183], ["Si", 0.8333, 0.1667, 0.2183], ["C", 0.1667, 0.6667, 0.2319], ["C", 0.3333, 0.0, 0.2319], ["C", 0.1667, 0.1667, 0.2319], ["C", 0.3333, 0.5, 0.2319], ["C", 0.5, 0.8333, 0.2319], ["C", 0.5, 0.3333, 0.2319], ["C", 0.6667, 0.6667, 0.2319], ["C", 0.8333, 0.0, 0.2319], ["C", 0.6667, 0.1667, 0.2319], ["C", 0.8333, 0.5, 0.2319], ["C", 0.0, 0.8333, 0.2319], ["C", 0.0, 0.3333, 0.2319], ["H", 0.1667, 0.6667, 0.2551], ["H", 0.3333, 0.0, 0.2551], ["H", 0.1667, 0.1667, 0.2551], ["H", 0.3333, 0.5, 0.2551], ["H", 0.5, 0.8333, 0.2551], ["H", 0.5, 0.3333, 0.2551], ["H", 0.6667, 0.6667, 0.2551], ["H", 0.8333, 0.0, 0.2551], ["H", 0.6667, 0.1667, 0.2551], ["H", 0.8333, 0.5, 0.2551], ["H", 0.0, 0.8333, 0.2551], ["H", 0.0, 0.3333, 0.2551], ["O", 0.1981, 0.3929, 0.806], ["O", 0.1566, 0.4191, 0.6838], ["O", 0.4894, 0.4267, 0.7334], ["Sc", 0.3549, 0.125, 0.6737], ["P", 0.3649, 0.7847, 0.871], ["Sc", 0.4965, 0.8296, 0.9397], ["N", 0.2361, 0.6715, 0.7113], ["O", 0.0036, 0.5253, 0.6838], ["Sc", 0.6786, 0.981, 0.8295], ["O", 0.9832, 0.497, 0.6285], ["O", 0.4042, 0.2245, 0.7696], ["O", 0.0555, 0.2982, 0.8661], ["P", 0.6916, 0.2287, 0.702], ["P", 0.5594, 0.61, 0.8144], ["N", 0.7675, 0.8764, 0.7627], ["O", 0.3443, 0.67, 0.9637], ["O", 0.5779, 0.1689, 0.6781], ["Sc", 0.7705, 0.5545, 0.8672], ["O", 0.5428, 0.8689, 0.6859], ["O", 0.5374, 0.5067, 0.964], ["O", 0.32, 0.6312, 0.862], ["O", 0.1719, 0.1718, 0.9188], ["O", 0.8451, 0.6717, 0.626], ["N", 0.0303, 0.0133, 0.9632], ["P", 0.5989, 0.4444, 0.65], ["O", 0.1494, 0.1246, 0.6778], ["O", 0.64, 0.8466, 0.9074], ["P", 0.9858, 0.3117, 0.9515], ["P", 0.8225, 0.8316, 0.7351], ["P", 0.1113, 0.5124, 0.7045], ["O", 0.65, 0.3611, 0.63], ["O", 0.0141, 0.0147, 0.6298], ["O", 0.4753, 0.7384, 0.7346], ["O", 0.5292, 0.5143, 0.6287], ["N", 0.1288, 0.3002, 0.9634], ["O", 0.8475, 0.186, 0.966], ["Sc", 0.0508, 0.1187, 0.881], ["Sc", 0.9767, 0.6797, 0.6549], ["P", 0.009, 0.004, 0.6635], ["N", 0.4848, 0.4862, 0.837], ["O", 0.6731, 0.373, 0.9636], ["O", 0.3065, 0.1992, 0.965], ["Sc", 0.2553, 0.4305, 0.8452], ["O", 0.6641, 0.0268, 0.7842], ["P", 0.1559, 0.1646, 0.9512], ["N", 0.1359, 0.9795, 0.8618], ["O", 0.6497, 0.2615, 0.7903], ["O", 0.2476, 0.6135, 0.7657], ["O", 0.0034, 0.4566, 0.9642], ["O", 0.2512, 0.236, 0.8588], ["N", 0.6974, 0.7603, 0.7095], ["O", 0.8244, 0.2272, 0.6878], ["O", 0.452, 0.6071, 0.687], ["Sc", 0.029, 0.1706, 0.7177], ["O", 0.6807, 0.8587, 0.6299], ["O", 0.7238, 0.4295, 0.829], ["O", 0.4654, 0.3641, 0.6694], ["Sc", 0.5124, 0.3387, 0.8059], ["O", 0.4971, 0.9008, 0.855], ["O", 0.962, 0.9671, 0.7246], ["O", 0.3694, 0.8077, 0.9033], ["O", 0.5019, 0.98, 0.6313], ["O", 0.8667, 0.0361, 0.8087], ["Sc", 0.9958, 0.8277, 0.9371], ["O", 0.8416, 0.4375, 0.8829], ["P", 0.3724, 0.2697, 0.7392], ["Sc", 0.5174, 0.081, 0.7607], ["Sc", 0.0822, 0.4021, 0.7759], ["P", 0.7696, 0.3273, 0.8138], ["O", 0.8325, 0.1791, 0.6286], ["O", 0.2225, 0.2591, 0.7383], ["O", 0.234, 0.8067, 0.8585], ["O", 0.9684, 0.7043, 0.8512], ["Sc", 0.3339, 0.4736, 0.6556], ["Sc", 0.3459, 0.8238, 0.6589], ["O", 0.8977, 0.0474, 0.6739], ["O", 0.6006, 0.5599, 0.7875], ["O", 0.3602, 0.8765, 0.7516], ["O", 0.0703, 0.7862, 0.9009], ["P", 0.6712, 0.5077, 0.9501], ["O", 0.338, 0.1592, 0.6301], ["O", 0.5027, 0.9918, 0.9632], ["O", 0.8462, 0.7008, 0.7391], ["O", 0.044, 0.4054, 0.7298], ["O", 0.1304, 0.8122, 0.9635], ["O", 0.9759, 0.8539, 0.6717], ["O", 0.9636, 0.2927, 0.9198], ["O", 0.6579, 0.8293, 0.9648], ["P", 0.2743, 0.1133, 0.8476], ["O", 0.6445, 0.123, 0.7281], ["O", 0.9102, 0.9273, 0.9077], ["O", 0.3828, 0.1624, 0.7192], ["O", 0.7222, 0.5427, 0.67], ["O", 0.1554, 0.342, 0.6299], ["P", 0.0971, 0.8124, 0.8684], ["O", 0.8135, 0.6479, 0.9641], ["Sc", 0.9781, 0.3456, 0.6539], ["P", 0.7669, 0.8695, 0.8897], ["P", 0.5458, 0.7465, 0.7038], ["O", 0.6832, 0.5226, 0.9185], ["O", 0.7423, 0.7374, 0.8728], ["P", 0.8118, 0.025, 0.7772], ["O", 0.9241, 0.1633, 0.7599], ["O", 0.7268, 0.3759, 0.714], ["O", 0.5935, 0.762, 0.8177], ["O", 0.2773, 0.9233, 0.6794], ["O", 0.1618, 0.8007, 0.6299], ["O", 0.3337, 0.6455, 0.6315], ["O", 0.8151, 0.0082, 0.8692], ["P", 0.3201, 0.724, 0.7418], ["Sc", 0.6851, 0.5421, 0.7153], ["N", 0.3986, 0.1371, 0.8285], ["Sc", 0.6958, 0.0121, 0.6556], ["Sc", 0.8719, 0.2817, 0.8776], ["O", 0.7532, 0.212, 0.8368], ["O", 0.9195, 0.402, 0.8009]]}, "definitions": "The barrier for holes is the channel's valence edge less the insulator's, and that for electrons is the insulator's conduction edge less the channel's. By our own rule, the glass's valence edge passes over one filled level for every 20 anions, which in oxides usually puts it 0.2 to 0.7 eV under the highest, and with nitrogen can put it further. Its conduction edge passes over up to as many empty levels that are spread over fewer than ten atoms.", "run_times": ["r²SCAN and HSE06 on the channel's crystal (8 atoms): 8 s on 16 vCPUs (Intel Xeon).", "melt, quench and vibrations of the glass with PET-MAD, 6 runs (110 atoms): 1,606 to 2,238 s each on 4 vCPUs (AMD EPYC).", "r²SCAN relaxation of the glass in the DFT code, 6 runs (110 atoms): 210 to 949 s each on 16 vCPUs (AMD EPYC).", "levels of the glass in the DFT code, once with HSE06 and twice with dielectric-dependent PBE0, 6 runs (110 atoms): 282 to 519 s each on 16 vCPUs (AMD EPYC, Intel Xeon).", "melt and quench of the insulator on the channel with PET-MAD, 10 runs (284 atoms): 813 to 2,156 s each on 16 vCPUs (AMD EPYC, Intel Xeon).", "r²SCAN relaxation of the stack in the DFT code, 10 runs (380 atoms): 261 to 883 s each on 16 vCPUs (AMD EPYC, Intel Xeon)."]}